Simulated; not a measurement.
{"formula": "Y4Ga2O", "space_group": "P2_1/m", "property": "magnetic moments under pressure", "method": {"name": "r²SCAN, from cells of slightly less and more volume with the shape and atoms relaxed, at 0 K", "program": "dft", "known_error": "In our tests of r²SCAN on three strongly magnetic metals, the net moment's fall with pressure was within 12% of the measured one in two of them, but three times too small in YFe₂, and in 29 crystals whose d ln m/d ln V was 1 or more, another meta-GGA found no magnetic order in half, and typically differed by a factor of two in the rest."}, "caution": "The crystal's structure or ground state is in some doubt; see the notes after the results.", "structure": {"cell": {"a": 6.399, "b": 6.742, "c": 8.376, "beta": 109.05}, "sites": [["Y", "2e", 0.0637, 0.25, 0.3643], ["Y", "2e", 0.0975, 0.25, 0.9247], ["Y", "4f", 0.4919, 0.5039, 0.7388], ["Ga", "2e", 0.6996, 0.25, 0.0381], ["Ga", "2e", 0.7633, 0.25, 0.5718], ["O", "2e", 0.2691, 0.25, 0.1981]], "relaxed_in": "r²SCAN", "starting_structure": "a calculated one from the Alexandria database"}, "values": {"log_moment_slope_with_log_volume": 0.26, "hydrostatic_bulk_modulus_GPa": 61.5}, "ground_state": {"method": "r²SCAN", "program": "dft", "energy_above_hull_meV_per_atom": 60, "magnetic_order": "ferromagnetic", "kind_of_order_is_decided_in_this_method": false}, "notes_on_the_results": {"notes": ["With 2% less and more volume (steps of 0.02 in ln V), and the shape and atoms relaxed, in the same magnetic order, the pressure changes by +1.28 and −1.18 GPa, which is a bulk modulus of 61.5 GPa. Each 1% of volume changes a by 0.41%, b by 0.41% and c by 0.15%, and the angles too.", "The integral of the spin density's size, which is 0.11 μB per atom, changes by −0.54% when squeezed and by +0.51% when stretched, so d ln m/d ln V is 0.26. The net moment changes by −0.011 and +0.010 μB per formula unit.", "The remaining notes are on the crystal's structure and ground state.", "The magnetic order is undecided, since no order with opposed spins was tried. DFT often gives a metal weak moments that the real one lacks, so this one's may not be real."]}, "run_times": {"this_property": ["r²SCAN relaxation in a fixed cell, 7 runs (14 atoms, 240 k-points, spin-polarised): from 83 s (2 steps) to 2.5 min (5 steps) on 16 vCPUs (AMD EPYC), summing to 14 min."]}}